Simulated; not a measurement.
{"reaction": "[Hg(C₂H₈N₂)(H₂O)₄]²⁺ ⇌ [Hg(C₂H₈N₂)(OH)]⁺ + 3 H₂O + H⁺", "what": "Loss of a proton from Hg(II) with 1 × ethylenediamine, at a net charge of +2", "ligand": {"name": "ethylenediamine", "as_a_neutral_molecule": "C₂H₈N₂", "SMILES_without_its_movable_protons,_and_with_its_donors_numbered": "[NH2:1]CC[NH2:2]"}, "about": "An equilibrium in water at 25 °C and infinite dilution, of the sort that decides what wet etches, cleans and polishes dissolve and keep in solution. A complex here has one central atom, and is given in its lowest form found, with whatever number of bound waters that has. Ions and ligands are crossed to fill series, so many of these species would really precipitate, polymerise or react further, or form too slowly to be seen, and none of that is considered.", "series": ["Loss of a proton from M(II) with 1 × ethylenediamine, at a net charge of +2", "Loss of a proton from Hg(II) with 1 × L, at a net charge of +2", "Loss of a proton from Hg(II) with n × ethylenediamine, at a net charge of +2", "Loss of a proton from Hg(II) with 1 × ethylenediamine, at a net charge of q"], "method": {"solvent": "There are two models of the water, both inside a continuum. The fuller one gives each solute 12 explicit outer waters, beyond any that are bound to its centre. The other has no outer waters. The continuum has no hydrogen bonds, and hydrates small or highly charged ions too weakly, so without outer waters a reaction that neutralises charge is often too favourable by many powers of ten.", "structures": "The learned potential OrbMol-v2, with a cheap continuum and corrections from DFT, searched the number of bound waters, the donors, the protons' places, the shape and the conformation. The lowest forms were then relaxed in B3LYP-D4 by PySCF, in C-PCM water with SMD's radii, with def2-SVP on H to F, def2-TZVP on heavier atoms (less the main groups' f functions), and diffuse functions on N, chalcogens and halogens. They were ranked by their free energy in ωB97M-V, the main method, less 8 kJ/mol for each bound water, which is our estimate of its gain from outer waters. The lowest was given outer waters, as were any close second and any likely form with one or two more bound waters, which may last only among outer ones. The lowest of those was then taken, by that method and the potential's vibrations, or by DFT's own where those were in doubt. It's used in every method. The model with no outer waters uses the form from which that cluster was begun, which needn't be its own lowest. Except under its clusters, a species is described below as it is with no outer waters.", "outer_waters": "The learned potential searched about 250 arrangements of the outer waters on that form, and B3LYP-D4 relaxed the whole of the likeliest cluster in which the solute keeps its protons and ligands. Its vibrations are from one-sided differences of DFT's forces, less the potential's estimate of their anharmonic error. A solute X has the chemical potential of X(H₂O)₁₂, less that of (H₂O)₁₂ at a twelfth of the liquid's concentration. One minimum so stands for the liquid's many arrangements. Bound waters may come off as it relaxes, which leaves more than 12 outer ones, and those further ones are subtracted at water's own chemical potential. The solute's conformation isn't searched again among the waters, so it may keep an inner hydrogen bond that they would really open. A free ligand, or an ion with only water's ligands, usually has the mean of two or three independent searches. Any CCSD(T) value with outer waters is ωB97M-V's, plus what CCSD(T) changes in the reaction without them, in which each proton is for this counted as H₃O⁺ less H₂O. There is none if a species has another form among the waters.", "free_energies": "All methods share the terms for nuclear motion: a rigid rotor with B3LYP-D4's unscaled harmonic vibrations, from differences of its forces, with Grimme's free-rotor entropy for modes under about 100 cm⁻¹. Small imaginary wavenumbers, which waters' nearly free turns often give, count as real. The terms include the spin's multiplicity and the symmetry number, which for a complex and its clusters is that of its donors on the nearest ideal polyhedron, halved if it's chiral and its ligand isn't. A linear complex has the whole molecule's, if that is larger. Other forms, conformers and orbital degeneracy aren't counted. Solutes are at 1 mol/L, and water is the pure liquid.", "energies": "Final energies are single points by PySCF, in the def2-TZVPD basis with density fitting, in SMD's continuum of water at 25 °C, with SMD18's radii for Br and I and at least 2 Å for each metal. Elements past Kr have def2's scalar-relativistic core potentials, and there is no other relativity, no spin–orbit coupling and no counterpoise correction. The second continuum is C-PCM, with 1.2 times the van der Waals radii (1.32 Å for H, and at least 2.4 Å for metals) and no surface tensions. The values in a vacuum are on the same structures. There most ions with two or more negative charges don't bind their last electrons, which only the basis holds in. CCSD(T) is a composite estimate of its basis limit in a vacuum, with ωB97M-V's solvation energy added: Hartree–Fock in quadruple zeta, MP2's correlation extrapolated from triple and quadruple zeta (both by PySCF), and Psi4's DLPNO-CCSD(T) less its local MP2 in triple zeta, with its normal cut-offs, but for a tight one on pairs and looser ones on triples. The bases are jun-cc-pV(n+d)Z for H, B to F and Al to Cl, cc-pwCVnZ for the d block, and aug-cc-pwCVnZ less its highest diffuse shell for the heavier p block, with core potentials from Cu on. The d block's outer cores and the heavier p block's d shells are correlated, and other cores are frozen. On 14 small reactions of ours, the local approximation was 0.014 eV (0.6% of their mean size) from canonical CCSD(T) on average, and at most 0.04 eV (3%), and bound every complex a little too weakly.", "water": "With outer waters, a water molecule's chemical potential is the step from (H₂O)₁₂ to (H₂O)₁₃, by the means of about 16 searches of each. Without them, it's that of one molecule in the continuum, at 55.34 mol/L.", "protons": "With outer waters, the proton's chemical potential is calculated, as the step from (H₂O)₁₂ to H⁺(H₂O)₁₂. Without them it isn't calculated: its hydration free energy is −1112.5 kJ/mol, which Tissandier and colleagues derived from measurements (as given by Kelly, Cramer and Truhlar, J. Phys. Chem. B 111, 408).", "properties": "Charges, spins and Wiberg's bond orders are of ωB97M-V's orbitals in SMD, in intrinsic atomic orbitals that are built on the free atoms' Hartree–Fock orbitals. The frontier levels are that calculation's too, where the lowest empty one is often a diffuse state, and the dipole is about the centre of mass.", "tests": "Of 464 species that were searched again with twice the starts, 13 came out over 14 kJ/mol lower with outer waters, which is 2.5 powers of ten in a constant, and 13 as much higher. The largest fall was 25 kJ/mol. Of 925 searches of outer waters on ions that had several, 1 ended over 25 kJ/mol above their middle one, or the lower of two. Such a stray is left out, but wouldn't be noticed in a complex with a ligand, which nearly always has only one. In 189 reactions with no outer waters, ωB97M-V/def2-QZVPPD was 2.9 kJ/mol from the main method on average (4.2% of their free energies' mean size). In 189 reactions with no outer waters, ωB97M-V by Psi4 was 0.9 kJ/mol from the main method on average (1.3% of their free energies' mean size).", "runs": "The runs below include those on rival forms, whose warnings needn't apply to the forms that are used."}, "results": [{"model": "with 12 outer waters", "equation": "[Hg(C₂H₈N₂)(H₂O)₄]²⁺ ⇌ [Hg(C₂H₈N₂)(OH)]⁺ + 3 H₂O + H⁺", "known_error": "Against 183 pKa values of complexes and oxoacids that were measured, or follow from measured constants, ωB97M-V's values with 12 outer waters were 1.6 powers of ten off on average (26% of their mean size), with a mean error of −0.3. The other methods' average misses were: PBE0-D3(BJ) 2.2, r²SCAN-D4 2.6, CCSD(T) 2.1 (on 81). Between like-charged cases that differ only in the ion or the ligand, the 1548 changes were off by 55% of their measured mean size, and 90% of the 1221 of a power of ten or more had the right sign. Within one oxidation state, the 563 changes were off by 80% of their measured mean size, and 85% of the 362 of a power of ten or more had the right sign. The check of ωB97M-V, whose marks were 2 powers of ten, 50% and 85%, was missed. For the 27 with this case's charges, the mean error was −0.4, with a standard deviation of 1.6. For the 3 with this ion, the mean error was +0.3. Too few have this ligand to give an error for those.", "scatter": "Independent searches of one solute's outer waters scatter by about 6 kJ/mol, which here is a standard deviation of about 1.4 in the value.", "pKa": {"ωB97M-V": 4.9, "PBE0-D3(BJ)": 1.1, "r²SCAN-D4": 0.9}, "agreement": "The 3 methods agree in sign, and span 4.0, or 82% of ωB97M-V's value. They share the structures and the model of the water, whose errors aren't in that spread."}, {"model": "with no outer waters", "equation": "[Hg(C₂H₈N₂)(H₂O)₃]²⁺ ⇌ [Hg(C₂H₈N₂)(OH)(H₂O)]⁺ + H₂O + H⁺", "known_error": "Against 184 pKa values of complexes and oxoacids that were measured, or follow from measured constants, ωB97M-V's values with no outer waters were 3.7 powers of ten off on average (61% of their mean size), with a mean error of −1.6. The other methods' average misses were: PBE0-D3(BJ) 3.7, r²SCAN-D4 3.6, LC-ωPBE-D3(BJ) 3.8, CCSD(T) 4.3 (on 98). Between like-charged cases that differ only in the ion or the ligand, the 1583 changes were off by 91% of their measured mean size, and 87% of the 1256 of a power of ten or more had the right sign. Within one oxidation state, the 564 changes were off by 118% of their measured mean size, and 85% of the 363 of a power of ten or more had the right sign. The check of ωB97M-V, whose marks were 2 powers of ten, 50% and 85%, was missed. For the 27 with this case's charges, the mean error was −3.1, with a standard deviation of 2.6. For the 3 with this ion, the mean error was −1.8. Too few have this ligand to give an error for those.", "pKa": {"ωB97M-V": -0.3, "PBE0-D3(BJ)": 0.8, "r²SCAN-D4": -0.2, "LC-ωPBE-D3(BJ)": 1.3, "CCSD(T)": -1.8}, "agreement": "The 5 methods differ in sign, and span 3.1. They share the structures and the model of the water, whose errors aren't in that spread.", "in_another_continuum": {"ωB97M-V in C-PCM": -1.6}}], "free_energy's_parts_kJ_per_mol": {"ωB97M-V energy in a vacuum": 687.2, "ωB97M-V SMD solvation": 499.4, "the protons' cited hydration": -1112.5, "B3LYP-D4 nuclear motion, with spin and symmetry": -75.6, "total with no outer waters": -1.5, "ωB97M-V change to the model with outer waters": 29.5, "total with 12 outer waters": 28.0}, "species": [{"species": "[Hg(C₂H₈N₂)(H₂O)₃]²⁺", "spin": "singlet", "coordination_number": 5, "shape": "distorted square pyramidal", "opposite_each_other": ["H₂O and H₂O"], "bonds_to_the_centre": [{"donor": "amine N of C₂H₈N₂", "B3LYP-D4_lengths_Å": [2.302, 2.304], "ωB97M-V_bond_orders": [0.25, 0.24]}, {"donor": "H₂O", "B3LYP-D4_lengths_Å": [2.264, 2.575, 2.584], "ωB97M-V_bond_orders": [0.18, 0.06, 0.06]}], "ωB97M-V_charges_e": {"Hg": 1.44, "C₂H₈N₂": 0.35, "H₂O, on average": 0.07}, "most_positive_proton": {"on": "O", "ωB97M-V_charge_e": 0.443, "B3LYP-D4_bond_length_Å": 0.973}, "ωB97M-V_levels_eV": {"highest filled": -10.32, "lowest empty": -0.172}, "ωB97M-V_dipole_D": 5.76, "ωB97M-V_SMD_solvation_energy_kJ_per_mol": -853.6, "CCSD_T1_diagnostic": 0.0122, "B3LYP-D4_zero_point_energy_kJ_per_mol": 487.8, "symmetry_number": 1, "searched": {"relaxations by the learned potential": 176, "constitutions ranked by DFT": 17, "forms that DFT began to relax": 9}, "other_forms": [{"form": "[Hg(C₂H₉N₂)(OH)(H₂O)]²⁺", "spin": "singlet", "shape": "T-shaped", "donors": {"amine N of C₂H₉N₂": 1, "OH": 1, "H₂O": 1}, "the_ligands'_movable_protons_are_on": {"amine N": 1}, "free_energy_above_it_with_no_outer_waters_kJ_per_mol": {"ωB97M-V": -8.5, "PBE0-D3(BJ)": -24.3, "r²SCAN-D4": -21.9, "LC-ωPBE-D3(BJ)": -19.3}}, {"form": "[Hg(C₂H₉N₂)(OH)]²⁺", "spin": "singlet", "shape": "linear", "donors": {"amine N of C₂H₉N₂": 1, "OH": 1}, "the_ligands'_movable_protons_are_on": {"amine N": 1}, "free_energy_above_it_with_no_outer_waters_kJ_per_mol": {"ωB97M-V": -7.9, "PBE0-D3(BJ)": -23.3, "r²SCAN-D4": -18.9, "LC-ωPBE-D3(BJ)": -21.6}}], "B3LYP-D4_harmonic_wavenumbers_cm⁻¹": "34i 16 36 46 48 51 71 87 100 129 158 181 208 261 283 312 362 371 392 403 446 487 538 578 639 670 870 879 962 1000 1006 1074 1092 1115 1262 1301 1333 1384 1412 1450 1460 1564 1571 1572 1576 1579 3064 3067 3121 3132 3488 3489 3566 3566 3723 3755 3756 3800 3832 3832", "B3LYP-D4_atoms_Å": "Hg 0.000 0.000 0.000; N -0.551 1.441 -1.708; C 0.183 0.987 -2.906; C 0.156 -0.537 -3.025; N 0.752 -1.174 -1.834; H -1.563 1.415 -1.858; H -0.304 2.400 -1.457; H -0.252 1.424 -3.818; H 1.221 1.339 -2.818; H -0.883 -0.889 -3.111; H 0.696 -0.834 -3.937; H 0.487 -2.158 -1.761; H 1.775 -1.134 -1.862; O 2.175 1.236 0.647; O -0.035 -0.256 2.249; O -2.260 -1.191 0.330; H -2.314 -1.904 -0.327; H 0.295 0.544 2.695; H 2.890 0.864 0.105; H 2.089 2.152 0.335; H -2.960 -0.570 0.070; H -0.949 -0.376 2.562", "forms_compared_with_outer_waters": {"about": "Each is from its own search, and as DFT left it. Their free energies are by ωB97M-V and the learned potential's vibrations, and are unsure by about 10 kJ/mol. ", "forms": [{"form": "[Hg(C₂H₈N₂)(H₂O)₄]²⁺", "spin": "singlet", "shape": "octahedral", "donors": {"amine N of C₂H₈N₂": 2, "H₂O": 4}, "free_energy_kJ_per_mol": 0}, {"form": "[Hg(C₂H₈N₂)(H₂O)₃]²⁺", "spin": "singlet", "shape": "square pyramidal", "donors": {"amine N of C₂H₈N₂": 2, "H₂O": 3}, "free_energy_kJ_per_mol": 0}, {"form": "[Hg(C₂H₉N₂)(OH)(H₂O)]²⁺", "spin": "singlet", "shape": "T-shaped", "donors": {"amine N of C₂H₉N₂": 1, "OH": 1, "H₂O": 1}, "the_ligands'_movable_protons_are_on": {"amine N": 1}, "free_energy_kJ_per_mol": 6}]}, "its_clusters_with_outer_waters": [{"its_form_in_this_cluster": {"form": "[Hg(C₂H₈N₂)(H₂O)₄]²⁺", "spin": "singlet", "shape": "octahedral", "donors": {"amine N of C₂H₈N₂": 2, "H₂O": 4}}, "hydrogen_bonds_given_to_the_outer_waters": 12, "hydrogen_bonds_taken_from_them": 4, "ωB97M-V_charge_on_them_e": 0.35, "B3LYP-D4_bonds_to_the_centre_Å": {"amine N of C₂H₈N₂": [2.333, 2.375], "H₂O": [2.428, 2.484, 2.55, 2.592]}, "ωB97M-V_chemical_potential_less_that_with_no_outer_waters_kJ_per_mol": -12.9}], "the_first_cluster's_B3LYP-D4_atoms_Å": "Hg 0.000 0.000 0.000; N 2.298 0.397 0.063; C 2.915 -0.319 -1.063; C 2.082 -0.188 -2.340; N 0.724 -0.713 -2.147; H 2.691 0.092 0.960; H 2.440 1.408 -0.006; H 3.000 -1.380 -0.783; H 3.931 0.060 -1.261; H 2.604 -0.712 -3.156; H 2.001 0.874 -2.621; H 0.083 -0.392 -2.879; H 0.709 -1.735 -2.157; O -0.248 -2.405 0.811; O -2.315 -0.038 -0.729; O -0.608 0.395 2.376; O -0.611 2.519 0.014; H 0.591 -2.562 1.320; H -0.971 -2.351 1.475; H -2.956 -0.111 0.020; H -2.458 -0.816 -1.328; H -1.327 1.079 2.347; H -1.053 -0.429 2.678; H -0.849 2.691 -0.918; H 0.246 2.962 0.227; O 3.238 -0.421 2.833; H 2.729 0.378 3.113; H 4.123 -0.333 3.216; O -2.505 2.278 1.948; H -1.919 2.555 1.205; H -2.615 3.054 2.546; O -2.469 -2.026 -2.552; H -1.793 -2.693 -2.257; H -3.290 -2.518 -2.699; O 1.597 1.725 3.209; H 1.476 2.121 4.085; H 0.762 1.227 3.019; O -1.965 2.101 -2.409; H -2.253 1.395 -1.782; H -2.755 2.636 -2.578; O -1.473 -0.003 -4.258; H -1.665 0.798 -3.726; H -1.883 -0.733 -3.748; O -2.887 4.383 3.684; H -3.059 5.229 3.239; H -2.119 4.561 4.250; O -3.883 -0.006 1.498; H -3.544 0.894 1.736; H -4.849 0.063 1.451; O -2.210 -1.831 2.660; H -2.535 -2.297 3.444; H -2.959 -1.283 2.323; O 1.784 3.377 0.981; H 1.753 2.883 1.835; H 1.903 4.307 1.224; O 2.107 -2.787 2.070; H 2.509 -1.953 2.416; H 2.063 -3.385 2.831; O -0.497 -3.605 -1.600; H -0.652 -4.558 -1.522; H -0.418 -3.269 -0.671"}, {"species": "[Hg(C₂H₈N₂)(OH)(H₂O)]⁺", "spin": "singlet", "coordination_number": 4, "shape": "distorted seesaw", "opposite_each_other": ["OH and amine N of C₂H₈N₂"], "bonds_to_the_centre": [{"donor": "amine N of C₂H₈N₂", "B3LYP-D4_lengths_Å": [2.165, 2.531], "ωB97M-V_bond_orders": [0.34, 0.08]}, {"donor": "OH", "B3LYP-D4_lengths_Å": [2.04], "ωB97M-V_bond_orders": [0.44]}, {"donor": "H₂O", "B3LYP-D4_lengths_Å": [2.769], "ωB97M-V_bond_orders": ["under 0.03"]}], "ωB97M-V_charges_e": {"Hg": 1.34, "C₂H₈N₂": 0.32, "H₂O": 0.02, "OH": -0.67}, "most_positive_proton": {"on": "O", "ωB97M-V_charge_e": 0.419, "B3LYP-D4_bond_length_Å": 0.97}, "ωB97M-V_levels_eV": {"highest filled": -9.82, "lowest empty": 0.306}, "ωB97M-V_dipole_D": 12.66, "ωB97M-V_SMD_solvation_energy_kJ_per_mol": -323.4, "CCSD_T1_diagnostic": 0.0137, "B3LYP-D4_zero_point_energy_kJ_per_mol": 393.4, "symmetry_number": 0.5, "searched": {"relaxations by the learned potential": 176, "constitutions ranked by DFT": 15, "forms that DFT began to relax": 9}, "other_forms": [{"form": "[Hg(C₂H₈N₂)(OH)]⁺", "spin": "singlet", "shape": "T-shaped", "donors": {"amine N of C₂H₈N₂": 2, "OH": 1}, "free_energy_above_it_with_no_outer_waters_kJ_per_mol": {"ωB97M-V": -4.8, "PBE0-D3(BJ)": -7.4, "r²SCAN-D4": -4.3, "LC-ωPBE-D3(BJ)": -7.6}}], "B3LYP-D4_harmonic_wavenumbers_cm⁻¹": "47 75 78 94 95 122 137 152 176 234 246 301 324 413 457 518 526 691 854 870 881 942 969 1042 1087 1095 1142 1265 1305 1336 1385 1416 1452 1466 1570 1577 1587 3046 3074 3105 3136 3469 3502 3538 3583 3768 3782 3846", "B3LYP-D4_atoms_Å": "Hg 0.000 0.000 0.000; N 0.240 -0.979 -2.321; C 0.345 -2.420 -2.068; C 1.207 -2.686 -0.837; N 0.634 -2.037 0.369; H -0.561 -0.758 -2.913; H 1.074 -0.621 -2.790; H 0.781 -2.969 -2.920; H -0.668 -2.819 -1.902; H 1.290 -3.769 -0.662; H 2.218 -2.279 -0.984; H -0.185 -2.557 0.701; H 1.311 -2.039 1.137; O -2.577 -0.945 -0.369; O -0.489 1.980 0.011; H -0.425 2.286 0.929; H -2.978 -1.095 0.502; H -2.480 -1.834 -0.745", "its_clusters_with_outer_waters": [{"its_form_in_this_cluster": {"form": "[Hg(C₂H₈N₂)(OH)]⁺", "spin": "singlet", "shape": "T-shaped", "donors": {"amine N of C₂H₈N₂": 2, "OH": 1}}, "hydrogen_bonds_given_to_the_outer_waters": 4, "hydrogen_bonds_taken_from_them": 2, "ωB97M-V_charge_on_them_e": 0.01, "B3LYP-D4_bonds_to_the_centre_Å": {"amine N of C₂H₈N₂": [2.147, 2.549], "OH": [2.059]}, "ωB97M-V_chemical_potential_less_that_with_no_outer_waters_kJ_per_mol": 0.5}], "the_first_cluster's_B3LYP-D4_atoms_Å": "Hg 0.000 0.000 0.000; N -2.345 0.170 -0.984; C -2.852 1.407 -0.386; C -1.756 2.472 -0.330; N -0.598 2.010 0.463; H -2.871 -0.651 -0.681; H -2.353 0.208 -2.004; H -3.712 1.823 -0.936; H -3.191 1.181 0.637; H -2.159 3.394 0.116; H -1.402 2.707 -1.345; H 0.227 2.611 0.307; H -0.820 2.007 1.472; O 1.940 0.348 2.160; O 0.926 -1.829 -0.193; O -1.437 -1.183 2.762; H 1.685 0.965 2.880; H 1.743 -0.563 2.464; H 0.256 -2.428 -0.596; H -1.307 -0.227 2.957; H -0.540 -1.582 2.743; O 1.381 2.341 4.040; H 1.787 2.995 3.417; H 2.127 2.069 4.625; O 2.247 1.362 -2.166; H 1.410 1.157 -2.608; H 2.610 0.487 -1.872; O 5.024 2.422 2.960; H 4.893 1.801 2.201; H 5.954 2.694 2.928; O -1.122 1.541 3.315; H -1.801 1.958 3.867; H -0.256 1.823 3.695; O 2.739 3.954 2.292; H 2.518 3.673 1.376; H 3.609 3.541 2.484; O 3.294 -0.982 -1.213; H 3.719 -0.542 -0.450; H 2.465 -1.389 -0.851; O -1.217 -3.404 -1.052; H -1.870 -3.019 -0.416; H -1.544 -3.152 -1.929; O 1.910 3.315 -0.293; H 1.875 4.135 -0.808; H 2.074 2.597 -0.958; O 4.213 0.829 0.864; H 3.360 0.652 1.349; H 3.996 1.546 0.247; O 1.121 -2.270 2.424; H 1.101 -2.271 1.425; H 1.540 -3.096 2.704; O 3.755 1.662 5.304; H 3.872 0.711 5.451; H 4.290 1.864 4.501; O -2.936 -2.265 0.770; H -2.408 -1.839 1.495; H -3.525 -2.892 1.216"}], "run_times": ["a search by a learned potential (OrbMol-v2, with a cheap continuum), with single points and forces by B3LYP-D4 in C-PCM water in PySCF, 2 runs (27 to 28 atoms): 561 to 665 s each on 8 vCPUs (AMD EPYC, Intel Xeon).", "relaxation of the likeliest forms by B3LYP-D4 in C-PCM water, in PySCF, 2 runs (25 to 27 atoms): 516 to 713 s each on 8 vCPUs (AMD EPYC).", "a search by a learned potential (OrbMol-v2, with a cheap continuum), with single points by B3LYP-D4 in C-PCM water in PySCF (3 atoms): 18 s on 8 vCPUs (AMD EPYC).", "relaxation of the likeliest forms by B3LYP-D4 in C-PCM water, in PySCF (3 atoms): 17 s on 4 vCPUs (AMD EPYC).", "vibrations by B3LYP-D4 in C-PCM water, in PySCF (3 atoms): 5 s on 4 vCPUs (AMD EPYC).", "def2-TZVPD single points in PySCF, in four functionals in SMD water, and in ωB97M-V also in C-PCM and a vacuum, 9 runs (3 to 22 atoms): 11 to 431 s each on 4 vCPUs (AMD EPYC, Intel Xeon).", "vibrations by B3LYP-D4 in C-PCM water, in PySCF, 5 runs (15 to 22 atoms): 120 to 494 s each on 16 vCPUs (AMD EPYC, Intel Xeon).", "a search for forms with more bound waters by a learned potential (OrbMol-v2, with a cheap continuum), with single points by B3LYP-D4 in C-PCM water in PySCF, 2 runs (24 to 25 atoms): 79 to 88 s each on 8 vCPUs (AMD EPYC, Intel Xeon).", "a search of outer waters by a learned potential (OrbMol-v2, with a cheap continuum), 6 runs (51 to 61 atoms): 748 to 1,449 s each on 32 vCPUs (AMD EPYC, Intel Xeon).", "relaxation with outer waters by B3LYP-D4 in C-PCM water, in PySCF, 6 runs (51 to 61 atoms): 576 to 1,859 s each on 16 vCPUs (AMD EPYC, Intel Xeon).", "def2-TZVPD single points in PySCF, in three functionals in SMD water, 4 runs (51 to 57 atoms): 851 to 1,617 s each on 16 vCPUs (AMD EPYC, Intel Xeon).", "def2-TZVPD single points in PySCF, in three functionals in SMD water, 2 runs (58 to 61 atoms): 877 to 1,020 s each on 32 vCPUs (AMD EPYC).", "vibrations with outer waters by B3LYP-D4 in C-PCM water, in PySCF, 5 runs (57 to 61 atoms): 1,533 to 4,810 s each on 32 vCPUs (AMD EPYC)."]}